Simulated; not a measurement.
{"formula": "NdB4", "space_group": "P4/mbm", "property": "relaxed structure and ground state", "method": {"name": "optB86b-vdW", "program": "VASP 6.6.1", "in_general": "The crystal is relaxed with density functional theory in VASP, a plane-wave PAW code, using optB86b-vdW, a nonlocal van der Waals functional, with spin. DFT starts from a learned potential's guess (PET-MAD or PET-OMat) where that lies near the starting structure, and from the starting structure too where the guess goes far. A few collinear magnetic orders are tried wherever a moment survives, and the relaxation keeps the starting symmetry unless such an order lowers it. All this is at 0 K, for perfectly ordered crystals, without zero-point energy, spin–orbit coupling or a Hubbard U. VASP gives the energies, forces and stresses, and our own optimiser moves the atoms and the cell, with the stress corrected for the finite cutoff.", "caveats": ["Holding 4f in the core can leave false steps in formation energy against La and Lu, which keep it in the valence. We haven't measured them in optB86b-vdW. A frozen 4f shell overstates the lanthanides' contraction. In our r²SCAN tests against measured cells, insulators' volumes were typically 2% too large with Pr or Nd and 1 to 2% too small with Dy to Tm, against 0.5% too large with Y, La or Lu.", "Our PAW files hold the 4f electrons of Nd in the core, as those of a trivalent ion, so its 4f moments and levels are left out unless a method treats that shell by name."]}, "notes": ["Nd is calculated as trivalent, with its 4f electrons held in the core, so their moment and levels are left out.", "Holding 4f in the core can leave false steps in formation energy against La and Lu, which keep it in the valence. We haven't measured them in optB86b-vdW. A frozen 4f shell overstates the lanthanides' contraction. In our r²SCAN tests against measured cells, insulators' volumes were typically 2% too large with Pr or Nd and 1 to 2% too small with Dy to Tm, against 0.5% too large with Y, La or Lu."], "values": {"volume_Å3_per_atom": 10.73, "density_g_per_cm3": 5.8, "formation_energy_eV_per_atom": -0.599, "band_gap_eV": 0.0, "magnetic_order_without_4f_moments": "none"}, "structure": {"cell": {"a": 7.226, "c": 4.111}, "sites": [["Nd", "4g", 0.1829, 0.6829, 0], ["B", "4e", 0, 0, 0.2045], ["B", "4h", 0.412, 0.912, 0.5], ["B", "8j", 0.039, 0.1747, 0.5]], "relaxed_in": "optB86b-vdW", "starting_structure": "a measured one from the Crystallography Open Database", "before_relaxation": {"space_group": "P4/mbm", "cell": {"a": 7.178, "c": 4.1}, "sites": [["Nd", "4g", 0.1831, 0.6831, 0], ["B", "4e", 0, 0, 0.2053], ["B", "4h", 0.4114, 0.9114, 0.5], ["B", "8j", 0.0392, 0.1749, 0.5]]}}, "measured": ["Measured at an unlisted temperature: a = 7.178 Å and c = 4.100 Å (Journal of Alloys and Compounds 316, 4, 2001; COD 1511491). The relaxed volume is 1.6% larger. In the measured cell, the relaxed fractional coordinates put every atom within 0.01 Å of its measured place."], "notes_on_the_results": {"notes": ["Relaxed NdB₄: space group P4/mbm, 20 atoms in the primitive cell, 10.73 Å³ per atom, 5.80 g/cm³", "Neighbours: Nd has 18 B at 2.78 to 3.12 Å and 5 Nd at 3.74 Å. B1 has 5 B (1 at 1.68 and 4 at 1.77 Å) and 4 Nd at 2.78 Å. B2 has 3 B (2 at 1.75 and 1 at 1.80 Å) and 6 Nd (4 at 2.92 and 2 at 3.12 Å). B3 has 5 B (1 at 1.75, 2 at 1.77 and 2 at 1.83 Å) and 4 Nd (2 at 2.80 and 2 at 2.88 Å).", "Formation energy: −0.599 eV per atom, from double hcp Nd (space group P6_3/mmc) and α-rhombohedral B (space group R-3m).", "Magnetism: no moments survive from a start with parallel spins. Nd's 4f moment is left out, since its 4f electrons are held in the core.", "Band gap (optB86b-vdW): none, so it is a metal. Its electrons could fill whole bands, but these overlap the next by at least 0.84 eV. The density of states at the Fermi level, averaged over about 0.1 eV, is 0.09 per eV per atom."]}, "run_times": {"this_calculation": ["The learned potential PET-OMat, first guess at the structure, which DFT may not use (20 atoms): 8 s on 4 vCPUs (AMD EPYC).", "VASP, optB86b-vdW single point, 2 runs (20 atoms): 28 s (24 k-points, spin-polarised, light settings) and 64 s (216 k-points) on 32 vCPUs.", "The learned potential PET-OMat, finite-difference Hessian to precondition DFT's relaxation, 2 runs (20 atoms): 9 to 10 s each on 4 vCPUs (Intel Xeon).", "VASP, optB86b-vdW relaxation, 2 runs (20 atoms, 3 steps): 2.6 min (216 k-points) and 4.4 min (80 k-points) on 32 vCPUs (AMD EPYC).", "VASP, optB86b-vdW single point with band energies (20 atoms, 216 k-points, bands at 77 k-points): 1.7 min on 32 vCPUs (AMD EPYC).", "Together these used 5.5 vCPU-hours."]}}